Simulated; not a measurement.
{"formula": "Ca(PF6)F", "space_group": "P-1", "property": "Seebeck coefficient against doping and temperature", "of": {"carriers": "electrons"}, "method": {"name": "Boltzmann equation at a constant relaxation time, on HSE06's bands with spin–orbit coupling, as our own script fitted them to its levels and r²SCAN's", "program": "The DFT code and BoltzTraP2 26.3.1", "known_error": "In our only tests with gaps over 1 eV in r²SCAN, on three oxides and TiCoSb, whose gaps reach 2.2 eV, it fell short of all 14 measured coefficients, typically by a third."}, "notes": ["BoltzTraP2 interpolated the bands from 256 k-points that symmetry leaves distinct, and misses further points near the edges by about 1 meV.", "Each mass is that of one parabolic band with as many electrons and the same conductivity or Seebeck coefficient.", "The values without an axis are for grains of all orientations side by side. In so low a symmetry the axes are the conductivity's principal ones, which are found anew at each doping and temperature.", "While one sign of carrier conducts, the coefficient depends on how the relaxation time changes with energy, and not on its length. The second set of values has scattering in proportion to the density of states, which in doped crystals missed measurements by more, nearly always falling short, and sometimes had the wrong sign.", "The highest power factor is sought among the dopings of 10¹⁷ to 10²¹ per cm³ that give the coefficient the carriers' own sign, and leave the Fermi level within 0.5 eV of the gap.", "Doping only moves the Fermi level in the static crystal's bands, which is crude at 10²¹ per cm³. Phonon drag and polarons are left out, and whether the crystal can be so doped or so heated isn't calculated.", "The remaining notes are on the crystal's structure and ground state.", "The gap of a halide in r²SCAN is typically 25 to 35% too narrow, by our tests."], "caution": "Some of these results are doubtful; see the notes after them.", "structure": {"cell": {"a": 4.449, "b": 7.227, "c": 6.987, "alpha": 75.19, "beta": 85.89, "gamma": 77.79}, "sites": [["Ca", "2i", 0.2188, 0.161, 0.3294], ["P", "2i", 0.3238, 0.3138, 0.8095], ["F", "2i", 0.0755, 0.1964, 0.9332], ["F", "2i", 0.0863, 0.5197, 0.8053], ["F", "2i", 0.1819, 0.3076, 0.6035], ["F", "2i", 0.267, 0.9003, 0.5957], ["F", "2i", 0.4296, 0.5692, 0.3066], ["F", "2i", 0.4404, 0.8918, 0.1903], ["F", "2i", 0.458, 0.3138, 0.0201]], "relaxed_in": "r²SCAN", "starting_structure": "a guess, made by putting other elements into another crystal's structure, and relaxing or resizing it with learned potentials"}, "values": {"net_doping_per_cm3": [1e+18, 1e+19, 1e+20, 1e+21], "seebeck_coefficient_microvolt_per_K": {"300 K": [-434, -241, -85, null], "600 K": [-524, -328, -147, null], "900 K": [-577, -380, -191, null]}, "seebeck_coefficient_with_scattering_by_density_of_states_microvolt_per_K": {"300 K": [-385, -196, -58, null], "600 K": [-476, -281, -108, null], "900 K": [-527, -331, -146, null]}, "seebeck_coefficient_by_axis_microvolt_per_K": {"best conducting": {"300 K": [-434, -242, -86, null], "600 K": [-526, -329, -148, null], "900 K": [-579, -382, -194, null]}, "second": {"300 K": [-433, -241, -85, null], "600 K": [-524, -327, -146, null], "900 K": [-576, -378, -190, null]}, "third": {"300 K": [-435, -242, -84, null], "600 K": [-524, -327, -146, null], "900 K": [-576, -379, -190, null]}}, "conductivity_over_relaxation_time_1e18_per_ohm_m_s": {"300 K": [0.044, 0.44, 4.3, null], "600 K": [0.043, 0.43, 4.2, null], "900 K": [0.042, 0.42, 4.1, null]}, "conductivity_over_relaxation_time_by_axis_1e18_per_ohm_m_s": {"best conducting": {"300 K": [0.05, 0.49, 4.9, null], "600 K": [0.049, 0.49, 4.8, null], "900 K": [0.048, 0.48, 4.7, null]}, "second": {"300 K": [0.043, 0.43, 4.2, null], "600 K": [0.042, 0.42, 4.1, null], "900 K": [0.041, 0.41, 4.0, null]}, "third": {"300 K": [0.04, 0.4, 3.9, null], "600 K": [0.039, 0.39, 3.8, null], "900 K": [0.037, 0.37, 3.7, null]}}, "fermi_level_above_the_conduction_band_bottom_eV": {"300 K": [-0.06, 0.0, 0.12, null], "600 K": [-0.19, -0.06, 0.1, null], "900 K": [-0.33, -0.15, 0.07, null]}, "conductivity_mass_in_electron_masses": {"300 K": [0.64, 0.64, 0.66, null], "600 K": [0.65, 0.66, 0.67, null], "900 K": [0.67, 0.67, 0.69, null]}, "seebeck_mass_in_electron_masses": {"300 K": [0.63, 0.63, 0.64, null], "600 K": [0.64, 0.64, 0.64, null], "900 K": [0.64, 0.64, 0.64, null]}, "highest_power_factor_over_relaxation_time_1e10_W_per_m_K2_s": {"300 K": 3.3, "600 K": 9.1, "900 K": 16}, "doping_at_that_power_factor_per_cm3": {"300 K": 5e+19, "600 K": 1e+20, "900 K": 2e+20}, "seebeck_coefficient_at_that_power_factor_microvolt_per_K": {"300 K": -129, "600 K": -136, "900 K": -139}, "gap_of_these_bands_eV": 9.77}, "ground_state": {"method": "r²SCAN", "program": "dft", "energy_above_hull_meV_per_atom": 0, "magnetic_order": "none"}, "notes_on_the_results": {"notes": ["The bands are r²SCAN's, corrected by a fit to HSE06's own levels at 44 k-points. Near the edges the fit misses a point that is left out of it by about 2 meV, on average.", "The bands have a gap of 9.77 eV, against a gap of 8.35 eV in r²SCAN with spin–orbit coupling.", "Within 0.3 eV of their bottom, the conduction bands have minima at Γ (one valley).", "A null Seebeck coefficient at one doping is where the Fermi level would lie over 0.5 eV beyond the gap, which wasn't calculated."]}, "run_times": {"this_property": ["r²SCAN+SOC single point with band energies, 5 runs (18 atoms, 45 k-points): from 7 s (bands at 14 k-points) to 70 s (bands at 87 k-points) on 16 vCPUs, summing to 2.9 min.", "Gaussian-process model of a hybrid's correction to the bands, 3 runs: 1 to 2 s each on 4 vCPUs (AMD EPYC), summing to 4 s.", "HSE06+SOC single point with band energies, 2 runs (18 atoms, 24 k-points, light settings): 47 s (bands at 12 k-points) and 81 s (bands at 18 k-points) on 16 vCPUs.", "BoltzTraP2, band interpolation and Boltzmann transport (18 atoms, 16 bands, 256 irreducible k-points): 8 s on 4 vCPUs (AMD EPYC).", "BoltzTraP2, band interpolation and search for valleys (18 atoms, 16 bands, 256 irreducible k-points): 3 s on 4 vCPUs (AMD EPYC).", "Together these used 82 vCPU-minutes."]}}